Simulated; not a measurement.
{"formula": "TaNbMo", "space_group": "I4mm", "property": "electric field gradients and quadrupole couplings", "method": {"name": "r²SCAN", "program": "dft", "known_error": "In our tests on 74 crystals, 83 quadrupole couplings of various elements lay typically 10% from the measured ones, and within 25% four times in five, though small ones can be far off."}, "notes": ["The gradients are for atoms at rest. Vzz is the tensor's principal value of largest size. A coupling is the size of eQVzz/h, for the isotope's tabulated quadrupole moment Q (Stone, IAEA, INDC(NDS)-0833, 2021).", "Spin–orbit coupling is left out, which can move the gradients at and beside Ta. In our tests it moved some heavy elements' by next to nothing, and Bi's in Bi₂Se₃ by over half."], "caution": "Some of these results are doubtful; see the notes after them.", "values": {"sites": {"Ta": {"Vzz_1e21_V_per_m2": 1.67, "asymmetry": 0.0, "isotope": "181Ta", "quadrupole_coupling_size_MHz": 128, "highest_NQR_line_MHz": 27.4}, "Nb": {"Vzz_1e21_V_per_m2": -0.74, "asymmetry": 0.0, "Vzz_axis": "along c", "isotope": "93Nb", "quadrupole_coupling_size_MHz": 5.76, "highest_NQR_line_MHz": 0.96}, "Mo": {"Vzz_1e21_V_per_m2": 0.32, "asymmetry": 0.0, "isotope": "95Mo", "quadrupole_coupling_size_MHz": 0.168, "highest_NQR_line_MHz": 0.05}}}, "structure": {"cell": {"a": 3.227, "c": 9.855}, "sites": [["Ta", "2a", 0, 0, 0], ["Nb", "2a", 0, 0, 0.3193], ["Mo", "2a", 0, 0, 0.66]], "relaxed_in": "r²SCAN", "starting_structure": "a calculated one from the Alexandria database"}, "ground_state": {"method": "r²SCAN", "program": "dft", "energy_above_hull_meV_per_atom": 6, "magnetic_order": "none"}, "notes_on_the_results": {"notes": ["At Nb, a coarser mesh of k-points changes the gradient by 6%.", "By Löwdin's projections, Nb's d orbitals hold 4.34 electrons, and dxy + dx²−y² − (dxz + dyz)/2 − dz² is −0.02, with z along the axis of Vzz. These counts move charge from anions to cations, so they compare only between sites with like neighbours, and to about 0.03 electron. A positive imbalance makes Vzz more positive, but uneven p orbitals, which aren't counted, often outweigh it.", "At Ta and Mo, a coarser mesh of k-points may change the gradient by up to a quarter, or by 0.04 × 10²¹ V/m² where it is small."]}, "run_times": {"this_property": ["r²SCAN single point with electric field gradients (3 atoms, 21,600 k-points): 18 s on 16 vCPUs (AMD EPYC).", "r²SCAN single point with electric field gradients (3 atoms, 7,776 k-points): 23 s on 4 vCPUs (AMD EPYC).", "r²SCAN single point (3 atoms, 3,969 k-points): 17 s on 4 vCPUs (AMD EPYC).", "Together these used 7.5 vCPU-minutes."]}}